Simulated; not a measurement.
{"formula": "RbAgRe2O8", "space_group": "C2/m", "property": "relaxed structure and formation energy", "method": {"name": "r²SCAN", "program": "our DFT code", "known_error": "On oxides and halides in our tests, it missed measured formation enthalpies by 0.07 eV per atom and volumes by 1% on average. Its competing phases and elements may have used any of our builds. Put on one zero, their energies agreed within 0.13 meV per atom in nine of ten, but about one magnetic run in fifty ended in another state."}, "notes": ["The values with spin–orbit coupling rest on a further run, with no atom moved. All the others leave it out. In our tests on six compounds, our DFT code and VASP differed by 0.01 eV per atom on average in the coupling's effect on the formation energy.", "The hull is built from a list of measured and predicted phases of these elements, in the same method. Most of those were relaxed by a learned potential and then loosely by DFT, which in a few left the potential's cell as it was.", "In our tests the cohesive energies of 22 transition metals missed by 0.4 eV per atom on average, and a compound carries its elements' errors in proportion.", "A label such as O1 counts that element's sites, in the structure's order.", "The formation energy is relative to bcc Rb, fcc Ag, hcp Re and O₂ molecules.", "Our list of phases has no other structure of this formula, so none was compared.", "r²SCAN puts Cu's and Ag's filled d levels too high, so such a compound's gap is typically 0.8 to 1.5 eV too narrow, and can close."], "caution": "Some of these results are doubtful; see the notes after them.", "structure": {"cell": {"a": 10.642, "b": 5.812, "c": 7.234, "beta": 113.5}, "sites": [["Rb", "2a", 0, 0, 0], ["Ag", "2d", 0, 0.5, 0.5], ["Re", "4i", 0.2159, 0, 0.6794], ["O", "4i", 0.1601, 0, 0.4201], ["O", "4i", 0.3929, 0, 0.7854], ["O", "8j", 0.1516, 0.2416, 0.7532]], "relaxed_in": "r²SCAN", "before_relaxation": {"source": "a calculated one from the Alexandria database", "space_group": "C2/m", "cell": {"a": 11.82, "b": 6.025, "c": 7.355, "beta": 115.23}, "sites": [["Rb", "2a", 0, 0, 0], ["Ag", "2d", 0, 0.5, 0.5], ["Re", "4i", 0.2032, 0, 0.6736], ["O", "4i", 0.1737, 0, 0.419], ["O", "4i", 0.3647, 0, 0.8214], ["O", "8j", 0.1337, 0.236, 0.7264]]}}, "values": {"formation_energy_eV_per_atom": -1.694, "energy_above_hull_meV_per_atom": 39, "cohesive_energy_eV_per_atom": 5.15, "band_gap_eV": 2.99, "gap_is_direct": false, "least_direct_gap_eV": 3.02, "density_g_per_cm3": 5.62, "volume_Å3_per_atom": 17.1, "magnetic_order": "none", "formation_energy_with_spin_orbit_eV_per_atom": -1.681, "band_gap_with_spin_orbit_eV": 2.93, "least_direct_gap_with_spin_orbit_eV": 2.96, "dimensions_of_bonding": 3, "is_polar": false, "nearest_neighbours_Å": {"Re–O": 1.73, "Ag–O": 2.42, "Rb–O": 2.83}, "neighbours": {"Rb": "10 O (2 at 2.83, 4 at 3.17 and 4 at 3.28 Å, the nearest two 180° apart) [4 more O at 3.73 Å]", "Ag": "6 O (4 at 2.42 and 2 at 2.73 Å) [AgO₆ octahedron, uneven bonds, angles 77 to 103°]", "Re": "4 O (2 at 1.73 and 2 at 1.74 Å) [ReO₄ tetrahedron]", "O1": "1 Re at 1.73 Å and 1 Rb at 2.83 Å", "O2": "1 Re at 1.73 Å, 1 Ag at 2.73 Å (Re–O–Ag 112°) and 2 Rb at 3.28 Å", "O3": "1 Re at 1.74 Å, 1 Ag at 2.42 Å (Re–O–Ag 120°) and 1 Rb at 3.17 Å"}, "shortest_distances_of_other_pairs_Å": {"Ag–Re": 3.61, "Rb–Re": 3.86}, "lowest_mixture_of_other_formulas": [{"formula": "AgReO4", "space_group": "I4_1/a", "share_of_atoms": 0.5, "formation_energy_eV_per_atom": -1.414, "structure_is_from": "the Materials Project"}, {"formula": "RbReO4", "space_group": "I4_1/a", "share_of_atoms": 0.5, "formation_energy_eV_per_atom": -2.05, "structure_is_from": "the Materials Project"}], "energy_above_that_mixture_meV_per_atom": 39}, "notes_on_the_results": {"notes": ["DFT reaches this structure both by itself and after a learned potential has taken the relaxation's first steps. No distortion of lower symmetry was looked for, except any that an order of spins or orbitals brings, so the crystal may be unstable against one.", "The crystal's relaxation moved far from the starting structure.", "Through its 6 O, Ag shares corners with 6 Re. Through its 4 O, Re shares corners with 3 Ag. That count leaves out Rb.", "No moments survive from a start with parallel spins.", "The band gap is indirect, from the zone-boundary point k = (0.5, 0.5, 0) to the zone-boundary point k = (0.5, 0.5, −0.5). The least direct gap lies at the zone-boundary point k = (0.5, 0.5, −0.5). Here k is in the reciprocal axes of the conventional cell."]}, "run_times": {"relaxation_and_ground_state": ["The learned potential PET-MAD, first guess at the structure, which DFT may not use (12 atoms): 16 s on 4 vCPUs (Intel Xeon).", "Our DFT code, r²SCAN single point, 4 runs (12 atoms): from 7 s (48 k-points, spin-polarised) to 14 s (200 k-points) on 4 vCPUs (AMD EPYC), summing to 37 s.", "Our DFT code, r²SCAN relaxation, 3 runs (12 atoms): from 6 s (30 k-points, 2 steps) to 15 s (30 k-points, 7 steps) on 4 vCPUs (AMD EPYC), summing to 34 s.", "Our DFT code, r²SCAN single point with band energies (12 atoms, 48 k-points, bands at 108 k-points): 5 s on 16 vCPUs (AMD EPYC).", "Our DFT code, r²SCAN single point with band energies, 2 runs (12 atoms, 48 k-points): 6 s (bands at 15 k-points) and 7 s (bands at 45 k-points) on 4 vCPUs (AMD EPYC).", "Our DFT code, r²SCAN+SOC single point with band energies (12 atoms, 30 k-points, bands at 11 k-points): 8 s on 16 vCPUs (Intel Xeon).", "Together these used 10 vCPU-minutes."]}}